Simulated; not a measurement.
{"formula": "BaAgBiS3", "space_group": "P2_1/m", "property": "spin–orbit splittings at the band edges", "method": {"name": "r²SCAN with spin–orbit coupling", "program": "dft", "known_error": "In our tests on 11 semiconductors with no atom heavier than tellurium, r²SCAN's split-off energies were typically 5% under the measured ones (in Carrier and Wei, arXiv:cond-mat/0403409), while its gaps are usually too narrow, and its spin splittings have had only one test against measurement (Sakano et al., arXiv:1205.3005)."}, "notes": ["The bands, and so the gap, were made self-consistent with spin–orbit coupling, with no atom moved.", "The crystal has an inversion, which with time reversal keeps every level twofold, so no band's spins are split.", "Coordinates of k are in the reciprocal axes of the conventional cell.", "The remaining notes are on the crystal's structure and ground state.", "r²SCAN+rVV10 puts Cu's and Ag's filled d levels too high, so such a compound's gap is typically 0.6 to 1.1 eV too narrow, and can close.", "With spin–orbit coupling a gap in r²SCAN+rVV10 is usually too narrow, so it needn't be nearer the real one than the gap without."], "values": {"r²SCAN_gap_without_the_coupling_eV": 1.45, "r²SCAN_gap_with_the_coupling_eV": 0.89, "valence_top_at": "zone-boundary point k = (0, 0, 0.5)", "conduction_bottom_at": "zone-boundary point k = (0.5, 0, −0.5)", "valence_spin_splitting_meV": 0, "valence_spin_splitting_coefficient_α_eV_Å": 0, "conduction_spin_splitting_meV": 0, "conduction_spin_splitting_coefficient_α_eV_Å": 0}, "structure": {"cell": {"a": 8.448, "b": 4.158, "c": 9.164, "beta": 105.39}, "sites": [["Ag", "2e", 0.0899, 0.25, 0.0905], ["Ba", "2e", 0.2024, 0.25, 0.7476], ["Bi", "2e", 0.6761, 0.25, 0.6563], ["S", "2e", 0.103, 0.25, 0.3761], ["S", "2e", 0.554, 0.25, 0.3436], ["S", "2e", 0.7582, 0.25, 0.9818]], "relaxed_in": "r²SCAN+rVV10", "starting_structure": "a calculated one from the Alexandria database"}, "ground_state": {"method": "r²SCAN+rVV10", "program": "dft", "energy_above_hull_meV_per_atom": 22, "magnetic_order": "none"}, "notes_on_the_results": {"notes": ["Without the coupling, the conduction edge at the zone-boundary point k = (0.5, 0, −0.5) has three levels within 926 meV. With it, the second pair of levels there lies 693 meV higher than the first, and the third 1.44 eV higher. The closest fit to one threefold level has a split-off energy of 887 meV, with the reverse of the coupling's sign in p orbitals. That doesn't count as a value, since levels so far apart may be unrelated, and fit by chance.", "Without the coupling, the valence edge isn't a threefold level that lies clear of the other bands, so it gets no split-off energy."]}, "run_times": {"this_property": ["r²SCAN single point, 2 runs (12 atoms): 13 s (36 k-points) and 26 s (140 k-points) on 4 vCPUs (AMD EPYC).", "r²SCAN single point with band energies (12 atoms, 36 k-points, bands at 86 k-points): 12 s on 16 vCPUs (AMD EPYC).", "r²SCAN single point with band energies (12 atoms, 36 k-points, bands at 25 k-points): 24 s on 4 vCPUs (AMD EPYC).", "r²SCAN+SOC single point with band energies (12 atoms, 36 k-points, with a search for the band edges over many further k-points): 18 s on 16 vCPUs (AMD EPYC).", "Together these used 12 vCPU-minutes."]}}